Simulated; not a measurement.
{"formula": "Sr4IrCl3", "space_group": "P2/c", "property": "relaxed structure and formation energy", "method": {"name": "r²SCAN+rVV10", "program": "dft"}, "notes": ["In our tests the cohesive energies of 22 transition metals missed by 0.4 eV per atom on average, and a compound carries its elements' errors in proportion.", "A label such as Sr1 counts that element's sites, in the structure's order.", "The formation energy is relative to fcc Sr (ferromagnetic in r²SCAN+rVV10, unlike the real metal; the moments lower that metal by about 8 meV per Sr atom), fcc Ir and Cl₂ molecules.", "Without a U, r²SCAN+rVV10 can turn an insulating oxide or halide with moments into a metal."], "caution": "Some of these results are doubtful; see the notes after them.", "structure": {"cell": {"a": 7.445, "b": 9.111, "c": 7.451, "beta": 107.92}, "sites": [["Sr", "4g", 0.2324, 0.101, 0.4942], ["Sr", "4g", 0.2295, 0.3486, 0.9678], ["Ir", "2e", 0, 0.876, 0.25], ["Cl", "2e", 0, 0.3964, 0.25], ["Cl", "2f", 0.5, 0.1642, 0.25], ["Cl", "2f", 0.5, 0.5685, 0.25]], "relaxed_in": "r²SCAN+rVV10", "before_relaxation": {"source": "a guess, made by putting other elements into a known structure and scaling its cell", "space_group": "P2/c", "cell": {"a": 8.06, "b": 9.049, "c": 7.495, "beta": 109.69}, "sites": [["Sr", "4g", 0.2101, 0.1047, 0.4955], ["Sr", "4g", 0.2267, 0.3388, 0.9682], ["Ir", "2e", 0, 0.8731, 0.25], ["Cl", "2e", 0, 0.3933, 0.25], ["Cl", "2f", 0.5, 0.131, 0.25], ["Cl", "2f", 0.5, 0.6124, 0.25]]}}, "values": {"formation_energy_eV_per_atom": -1.641, "cohesive_energy_eV_per_atom": 4.05, "band_gap_eV": 0.0, "states_at_fermi_level_per_eV_per_atom": 0.12, "unenhanced_sommerfeld_coefficient_mJ_per_K2_per_mol_of_atoms": 0.28, "density_g_per_cm3": 4.48, "volume_Å3_per_atom": 30.06, "magnetic_order": "antiferromagnetic", "kind_of_order_is_decided_in_this_method": true, "net_moment_μB_per_formula_unit": 0.0, "dimensions_of_bonding": 3, "is_polar": false, "nearest_neighbours_Å": {"Sr–Ir": 2.83, "Sr–Cl": 2.95}, "neighbours": {"Sr1": "2 Ir at 2.93 and 2.95 Å and 4 Cl at 3.14 to 3.79 Å", "Sr2": "1 Ir at 2.83 Å and 5 Cl at 2.95 to 3.14 Å", "Ir": "6 Sr (2 at 2.83, 2 at 2.93 and 2 at 2.95 Å) [octahedron, angles 84 to 93°]", "Cl1": "6 Sr (2 at 3.04, 2 at 3.12 and 2 at 3.41 Å)", "Cl2": "6 Sr (2 at 2.95, 2 at 3.14 and 2 at 3.33 Å)", "Cl3": "6 Sr (2 at 3.04, 2 at 3.14 and 2 at 3.79 Å)"}, "shortest_distances_of_other_pairs_Å": {"Sr–Sr": 3.92}, "energy_above_hull_meV_per_atom": null}, "notes_on_the_results": {"notes": ["A learned potential took the first steps in at least one of the crystal's relaxations, and DFT finished the one that gave this structure. No distortion of lower symmetry was looked for, except any that an order of spins or orbitals brings, so the crystal may be unstable against one.", "The energy above the hull has no value, since the competing phases weren't searched for spins that no one atom holds, which could lower them too. Nor were the elements, so the formation energy may be too low. The crystal's state without spin lies at least 98 meV per atom above the hull, by our list of measured and predicted phases in the same method, and perhaps much more.", "The states at the Fermi level are averaged over about 0.1 eV. Its bands overlap so little that this average may be what gives it most of them, so they and the Sommerfeld coefficient are only rough.", "Through its 4 Cl, Sr1 shares edges with 5 Sr, and corners with 10 Sr (Sr–Cl–Sr 75 to 177°). Through its 5 Cl, Sr2 shares edges with 8 Sr, and corners with 9 Sr (Sr–Cl–Sr 75 to 177°). That count leaves out Ir.", "The spin density's absolute value adds up to 1.13 μB per formula unit, and the moments within atomic spheres, without their signs, to 0.15. Before it's relaxed, this state lies 3.6 meV per atom below the one without spin, and 3.6 on a finer k-mesh. Another pattern of the spins is too close in energy to rank, so the pattern is in doubt, and with it the bands near the Fermi level. DFT often gives a metal weak moments that the real one lacks, so this one's may not be real.", "It has no gap, as the valence and conduction bands overlap, by at least 0.08 eV.", "Its bands and formation energy have no values with spin–orbit coupling, since the run with it ended with other moments than the run without, which may or may not be the coupling's doing. Those runs have no gap, with the coupling or without it.", "The calculation leaves out spin–orbit coupling, which would change its few states at the Fermi level."], "on_the_method": {"known_error": "On compounds with a large volume per atom in our tests, it missed measured formation enthalpies by 0.06 eV per atom and volumes by 1.7% on average. Its competing phases and elements may have used any of our builds. Put on one zero, their energies agreed within 0.13 meV per atom in nine of ten, but about one magnetic run in fifty ended in another state."}}, "run_times": {"relaxation_and_ground_state": ["The learned potential PET-MAD, first guess at the structure, which DFT may not use (16 atoms): 9 s on 4 vCPUs (Intel Xeon).", "r²SCAN+rVV10 single point (16 atoms, 20 k-points, spin-polarised): 30 s on 4 vCPUs (Intel Xeon).", "r²SCAN+rVV10 single point, 12 runs: from 9 s (16 atoms, 72 k-points, light settings) to 52 s (16 atoms, 72 k-points, spin-polarised, light settings) on 16 vCPUs (Intel Xeon), summing to 5.8 min.", "r²SCAN+rVV10 relaxation, 3 runs (16 atoms): from 10 s (36 k-points, 2 steps) to 37 s (90 k-points, 7 steps) on 16 vCPUs (Intel Xeon), summing to 61 s.", "r²SCAN+rVV10 single point, 4 runs (32 atoms, spin-polarised): from 2.9 min (112 k-points) to 7.2 min (240 k-points) on 16 vCPUs (Intel Xeon), summing to 19 min.", "r²SCAN+rVV10 single point, 23 runs: from 39 s (16 atoms, 48 k-points, light settings) to 12 min (32 atoms, 24 k-points, spin-polarised, light settings) on 4 vCPUs (Intel Xeon), summing to 1.7 h.", "r²SCAN+rVV10 relaxation (32 atoms, 45 k-points, spin-polarised, 5 steps): 66 s on 16 vCPUs (Intel Xeon).", "r²SCAN+rVV10 single point with band energies, 2 runs (32 atoms, 112 k-points, spin-polarised): 4.4 min (bands at 10 k-points) and 7.5 min (bands at 92 k-points) on 16 vCPUs (Intel Xeon).", "r²SCAN+rVV10 single point with density of states (32 atoms, 24 k-points, 192-point k-mesh for the density of states, spin-polarised): 6.4 min on 16 vCPUs (Intel Xeon).", "r²SCAN+rVV10+SOC single point with density of states (32 atoms, 24 k-points, 192-point k-mesh for the density of states): 99 min on 16 vCPUs (Intel Xeon).", "r²SCAN+rVV10+SOC single point with band energies (32 atoms, 24 k-points, bands at 12 k-points): 27 min on 16 vCPUs (Intel Xeon).", "Together these used 52 vCPU-hours."]}}